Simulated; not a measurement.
{"formula": "ZnAl2S4", "space_group": "I-4", "property": "surface energy and band edges", "of": {"face": "(1 1 0)", "termination": "half a plane of AlS2, with ZnAlS2 at 1.84 Å beneath it as cut"}, "method": {"name": "r²SCAN on a slab, with HSE06 for the band edges that are marked so", "program": "dft", "known_error": "In our tests on ten faces, ionisation energies were on average 0.4 eV off in HSE06 and 0.8 in r²SCAN, and up to 1.1 and 1.7 too low (MgO), and seven faces' affinities 0.3 and 0.4 eV off on average, and up to 0.9 and 1.2; the surface energy is untested."}, "notes": ["The band edges are the crystal's own, and leave out the face's states in the gap.", "The cut leaves half of one plane on each side, and a face that ends in a whole plane can have very different values.", "The cut breaks 5.1 Al–S (2.26 Å) and 5.1 Zn–S (2.35 Å) bonds per nm², for the two new faces together.", "The slab is bare and stoichiometric. A learned potential (PET-OMat) chose its cut and starting positions, from which r²SCAN relaxed it, with its middle held. A reconstruction may have been missed.", "The remaining notes are on the crystal's structure and ground state.", "The gap in r²SCAN is typically 20 to 30% too narrow, by our tests."], "caution": "Some of these results are doubtful; see the notes after them.", "structure": {"cell": {"a": 5.314, "c": 10.348}, "sites": [["Zn", "2a", 0, 0, 0], ["Al", "2b", 0, 0, 0.5], ["Al", "2c", 0, 0.5, 0.25], ["S", "8g", 0.2434, 0.2433, 0.6291]], "relaxed_in": "r²SCAN", "starting_structure": "a calculated one from the Open Quantum Materials Database", "slab": {"atoms": 84, "thickness_A": 22.5, "surface_cell": {"a": 7.51, "b": 10.35, "gamma": 90.0}}}, "values": {"surface_energy_J_per_m2": 0.84, "ionisation_energy_eV": 7.53, "electron_affinity_eV": 3.86, "ionisation_energy_hse06_eV": 8.0, "electron_affinity_hse06_eV": 3.71, "gap_at_face_eV": 2.92, "filled_surface_states_above_valence_top_eV": 0.75, "tensile_surface_stress_averaged_over_directions_N_per_m": 0.5, "outer_atoms_move_out_from_slab_middle_A": {"S": {"least": 0.27, "greatest": 0.4}, "Al": -0.34}}, "ground_state": {"method": "r²SCAN", "program": "dft", "energy_above_hull_meV_per_atom": 0, "magnetic_order": "none"}, "notes_on_the_results": {"notes": ["Relaxing forms new Al–S bonds of 2.19 Å in place of severed ones.", "It moves S atoms by up to 1.8 Å, so the values are of a face that has rearranged, and may no longer end as it was cut.", "Another cut of this face gives 0.81 J/m², as the mean of its two sides.", "Another cut of this face, which the learned potential puts about as low or lower, wasn't calculated to the end or failed a check."]}, "run_times": {"this_property": ["The learned potential PET-OMat, first guess at the structure, which DFT may not use (7 atoms): 9 s on 4 vCPUs (AMD EPYC).", "The learned potential PET-OMat, screening and relaxations of candidate slabs, 4 runs (at most 128 atoms): from 62 s (1 face) to 6.2 min (13 faces) on 16 vCPUs, summing to 10 min.", "r²SCAN single point, 21 runs: from 10 s (42 atoms, 9 k-points, cell with vacuum) to 3.5 min (42 atoms, 81 k-points, cell with vacuum) on 16 vCPUs, summing to 14 min.", "r²SCAN single point, 7 runs: from 6 s (7 atoms, 112 k-points) to 17 s (42 atoms, 4 k-points, cell with vacuum) on 4 vCPUs (AMD EPYC), summing to 65 s.", "r²SCAN relaxation in a fixed cell, 6 runs (cell with vacuum): from 21 s (42 atoms, 9 k-points, 6 steps) to 85 s (56 atoms, 6 k-points, 5 steps) on 16 vCPUs (AMD EPYC), summing to 4.1 min.", "r²SCAN single point with band energies, 3 runs (cell with vacuum): from 36 s (56 atoms, 9 k-points, bands at 20 k-points) to 79 s (84 atoms, 8 k-points, bands at 17 k-points) on 16 vCPUs (AMD EPYC), summing to 3.0 min.", "r²SCAN single point with band energies, 2 runs (7 atoms, bands at 1 k-point): 4 s (4×4×4 k-mesh) and 8 s (32 k-points) on 4 vCPUs.", "HSE06 single point with band energies (7 atoms, 32 k-points, bands at 2 k-points): 7 s on 16 vCPUs (AMD EPYC).", "HSE06 single point, 3 runs (cell with vacuum): from 22 s (42 atoms, 4 k-points) to 57 s (56 atoms, 4 k-points) on 16 vCPUs (AMD EPYC), summing to 1.8 min.", "Together these used 9.0 vCPU-hours.", "These runs were for 6 cuts of its faces together."]}}